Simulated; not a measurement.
{"subject": "Diffusion of Zr in place of Si, with one Si vacancy, along the (114)[1-10] symmetric tilt boundary of WSi2 (C11b)", "series": ["Vacancies, alone or with a guest, diffusing along the (114)[1-10] symmetric tilt boundary of WSi2 (C11b), in which the moving element changes", "Diffusion of Zr in place of Si, with one Si vacancy, along grain boundaries of WSi2 (C11b), in which the boundary changes"], "method": "Plane-wave PAW r²SCAN, at a cutoff of 330 eV, with no spin–orbit coupling, zero-point energy, tunnelling or entropy. The periodic cell has 144 sites and one defect, 9.1 Å from its images. Its size is fixed, as are the atoms at its second boundary, 12.0 Å away. The perfect crystal's cell has 81 sites, and meshes that are about as dense. The perfect crystal's lowest form was also relaxed in r²SCAN in a cell of 432 sites. That changes its lowest energy by -0.51 eV in r²SCAN, -0.44 eV in PBEsol and -0.44 eV in RPBE, and the segregation energies count from there. The perfect crystal's barriers are still the smaller cell's. A learned potential proposed the defect's forms and the hops between them, some of several atoms at once, within about 4.5 Å of the boundary. An optimiser of ours then relaxed on r²SCAN's forces the forms that might be lowest, and the forms and saddles of the lowest routes, aiming at 0.03 eV/Å, on 4 k-points and with a Gaussian smearing of 0.25 eV. Those runs had no spin. It passed by those of the host's hops that the potential, corrected by the case's DFT results, put about 0.3 eV or more under their route's top. For some lesser hop it found only a path that stays under the route's top, and no saddle. Hops in which atoms pass from site to site in a ring round the cell, or that take an antisite about half its width from the rest of the defect, were left out. Each relaxed hop was traced from end to end, in steps that move no atom by more than about 1 Å, so a short one may have no points but its ends and its top. No frequencies were calculated. Each energy is a single point on 29 k-points, with a search for lower electronic states, extrapolated from a smearing of 0.15 eV. There the program solves a few k-points and interpolates to the rest, and the search's trials take a coarser mesh. The other methods are such single points on r²SCAN's deciding structures, on 29 k-points, scaled to their own volume of WSi2: PBEsol (330 eV, lengths × 0.9988) and RPBE (330 eV, lengths × 1.011). Lengths, charges and moments are r²SCAN's. A route is a chain of hops that carries Zr on without end, at least partly along the named direction, and its migration barrier is its highest point over that defect's lowest form. A guest and its vacancy or extra atom travel together, within about half the cell's width, so routes on which they part are left out. Of the host's atoms only Si was sent from site to site, so forms and routes with antisites weren't sought, though any that turned up count. They could raise or lower the barrier. Each migration barrier counts from the lowest state in its own cell, so where the boundary binds the mover it can have a higher one than the crystal and still carry more.", "known_errors": "In random cases without a gap, a second search, twice as hard and on another potential, changed the easiest direction's value by 0.03 eV on average (2% of the mean value), and by over 0.1 eV in 4 of 32, and the other direction's by 0.02 eV on average (1% of the mean value), and by over 0.1 eV in 3 of 32. In tests, mostly of metals' grain boundaries, a new search in a cell of about twice the area changed the easiest direction's value by 0.15 eV on average (8% of the mean value), and by over 0.1 eV in 7 of 12, and the other direction's by 0.13 eV on average (6% of the mean value), and by over 0.1 eV in 3 of 11. One ordered boundary or interface at 0 K isn't a real one, which is more disordered and has many routes. In MoSi2 and WSi2 a defect's energy can converge slowly with the cell's size. So a weak binding's sign may differ at a lower coverage. ", "lab_check": "Too few measurements could be compared to pass or fail our migration barriers in conducting compounds. The mean error of r²SCAN was 1.56 eV for 3 loosely measured activation energies of guests in films of TiN (205% of their size, with all of ours too high). Such measurements disagree widely, and a film may have open gaps between its grains.", "clean_boundary": {"method": "r²SCAN", "crystal": "C11b", "disorientation_deg": 81.48, "energy_J_m2": 2.038, "excess_volume_A": 0.17, "work_of_separation_J_m2": 3.56, "roomiest_hole_radius_A": 2.04, "roomiest_hole_radius_in_the_bulk_A": 1.74, "repeat_in_coincidence_cells": 1, "found_by": "A search of 1,028 trials on interatomic potentials, ranked by the learned PET-MAD, varied the grains' slide, the boundary's number of atoms and its repeat, at the crystal's composition. r²SCAN relaxed the lowest candidates, and this is the lowest of those that ended soundly, or the simplest that ties with it. Another form lies within 3% of its energy."}, "in_the_perfect_crystal": [{"defect": "Zr in place of Si, with one Si vacancy", "searched": {"PET-MAD": {"starts": 42, "forms": 11, "paths": 26}, "r²SCAN": {"forms": 2, "paths": 2}}, "forms": [{"form": "A", "Zr": {"neighbours_A": {"W": [2.54, 2.59, 2.93, 2.93], "Si": [2.65, 2.65, 2.75, 2.75, 2.93, 3.08]}, "next_atom_beyond_those_A": 3.39, "Voronoi_volume_A3": 17.1, "from_the_nearest_Si_site_A": 0.78, "Bader_charge_e": 1.39}, "emptiest_Si_site_before_it_was_emptied": {"neighbours_A": {"Si": [2.58, 2.63, 2.63, 2.63, 2.63, 3.21, 3.21, 3.21, 3.21], "W": [2.61, 2.61, 2.61, 2.61, 2.61]}, "next_atom_beyond_those_A": 4.12, "Voronoi_volume_A3": 13.4}, "nearest_atom_to_that_site_now_A": 1.85, "Zr_to_that_A": 1.85, "over_the_lowest_form_eV": {"r²SCAN": 0.0}}, {"form": "B", "Zr": {"neighbours_A": {"W": [2.66, 2.74, 2.74, 2.74, 2.74], "Si": [2.68, 2.68, 2.69, 2.7, 2.7, 3.18, 3.18, 3.26]}, "next_atom_beyond_those_A": 4.09, "Voronoi_volume_A3": 14.9, "from_the_nearest_Si_site_A": 0.08, "Bader_charge_e": 1.35}, "emptiest_Si_site_before_it_was_emptied": {"neighbours_A": {"Si": [2.58, 2.63, 2.63, 2.63, 2.63, 3.21, 3.21, 3.21, 3.21], "W": [2.61, 2.61, 2.61, 2.61, 2.61]}, "next_atom_beyond_those_A": 4.12, "Voronoi_volume_A3": 13.4}, "nearest_atom_to_that_site_now_A": 2.47, "Zr_to_that_A": 3.2, "over_the_lowest_form_eV": {"r²SCAN": 1.55}}], "main_hops": [{"hop": 1, "between_forms": ["A", "B"], "atoms_that_move_A": [["Si", 2.45]], "Si_at_the_top": {"neighbours_A": {"Si": [2.38, 2.53, 2.98], "W": [2.4, 2.51, 2.63], "Zr": [2.72]}, "next_atom_beyond_those_A": 3.02, "Voronoi_volume_A3": 16.2, "Bader_charge_e": -0.08}, "top_over_its_two_ends_eV": {"r²SCAN": [1.76, 0.21]}, "top_over_the_lowest_form_eV": {"r²SCAN": 1.76}}], "lowest_route_in_any_direction": {"hops_in_a_repeat": 10, "repeat_A": 4.54, "highest_hop": 1, "migration_barrier_eV": {"r²SCAN": 1.76, "PBEsol": 1.73, "RPBE": 1.65}}}], "at_the_boundary": [{"defect": "Zr in place of Si, with one Si vacancy", "searched": {"PET-MAD": {"starts": 292, "forms": 249, "paths": 303}, "r²SCAN": {"forms": 28, "paths": 21, "further_tops_looked_at": 11}}, "forms": [{"form": "A", "Zr": {"height_A": 0.52, "neighbours_A": {"Si": [2.69, 2.73, 3.06, 3.07, 3.15, 3.16, 3.3, 3.33], "W": [2.89, 2.92, 2.93, 3.03, 3.1, 3.13, 3.26]}, "next_atom_beyond_those_A": 3.53, "Voronoi_volume_A3": 18.5, "from_the_nearest_Si_site_A": 0.92, "Bader_charge_e": 1.51}, "emptiest_Si_site_before_it_was_emptied": {"height_A": 0.21, "neighbours_A": {"Si": [2.33, 2.33, 2.53, 2.56, 2.79, 3.0], "W": [2.45, 2.55, 2.67, 2.94]}, "next_atom_beyond_those_A": 3.39, "Voronoi_volume_A3": 13.5}, "nearest_atom_to_that_site_now_A": 1.5, "Zr_to_that_A": 1.5, "over_the_lowest_form_eV": {"r²SCAN": 0.0}}, {"form": "B", "Zr": {"height_A": 0.65, "neighbours_A": {"W": [2.54, 2.63, 2.91, 3.07], "Si": [2.62, 2.75, 2.77, 2.84, 2.98, 3.17, 3.18, 3.22]}, "next_atom_beyond_those_A": 3.53, "Voronoi_volume_A3": 16.8, "from_the_nearest_Si_site_A": 1.03, "Bader_charge_e": 1.37}, "emptiest_Si_site_before_it_was_emptied": {"height_A": 0.21, "neighbours_A": {"Si": [2.33, 2.33, 2.53, 2.56, 2.79, 3.0], "W": [2.45, 2.55, 2.67, 2.94]}, "next_atom_beyond_those_A": 3.39, "Voronoi_volume_A3": 13.5}, "nearest_atom_to_that_site_now_A": 1.43, "Zr_to_that_A": 1.43, "host_atoms_well_off_their_sites": 1, "over_the_lowest_form_eV": {"r²SCAN": 2.83}}, {"form": "C", "Zr": {"height_A": 0.16, "neighbours_A": {"Si": [2.41, 2.64, 2.64, 2.72, 2.74], "W": [2.67, 2.82, 2.85, 2.85]}, "next_atom_beyond_those_A": 3.18, "Voronoi_volume_A3": 15.7, "from_the_nearest_Si_site_A": 0.38, "Bader_charge_e": 1.27}, "emptiest_Si_site_before_it_was_emptied": {"height_A": 0.65, "neighbours_A": {"Si": [2.38, 2.39, 2.52, 2.53, 2.79, 2.94], "W": [2.49, 2.53, 2.62, 2.76]}, "next_atom_beyond_those_A": 3.34, "Voronoi_volume_A3": 13.3}, "nearest_atom_to_that_site_now_A": 2.07, "Zr_to_that_A": 4.08, "over_the_lowest_form_eV": {"r²SCAN": 2.99}}, {"form": "D", "Zr": {"height_A": 1.78, "neighbours_A": {"W": [2.67, 2.69, 2.72, 2.87, 2.87], "Si": [2.73, 2.74, 2.76, 2.82, 2.86, 3.08, 3.13, 3.32, 3.39]}, "next_atom_beyond_those_A": 3.85, "Voronoi_volume_A3": 15.9, "from_the_nearest_Si_site_A": 0.13, "Bader_charge_e": 1.38}, "emptiest_Si_site_before_it_was_emptied": {"height_A": 0.21, "neighbours_A": {"Si": [2.33, 2.33, 2.53, 2.56, 2.79, 3.0], "W": [2.45, 2.55, 2.67, 2.94]}, "next_atom_beyond_those_A": 3.39, "Voronoi_volume_A3": 13.5}, "nearest_atom_to_that_site_now_A": 2.1, "Zr_to_that_A": 3.27, "over_the_lowest_form_eV": {"r²SCAN": 3.89}}, {"form": "E", "Zr": {"height_A": 0.18, "neighbours_A": {"Si": [2.39, 2.56, 2.63, 2.69, 2.72], "W": [2.66, 2.85, 2.86, 2.87]}, "next_atom_beyond_those_A": 3.27, "Voronoi_volume_A3": 16.0, "from_the_nearest_Si_site_A": 0.39, "Bader_charge_e": 1.21}, "emptiest_Si_site_before_it_was_emptied": {"height_A": 1.88, "neighbours_A": {"W": [2.49, 2.59, 2.6, 2.73, 2.76], "Si": [2.66, 2.69, 2.7, 2.71, 2.79]}, "next_atom_beyond_those_A": 3.21, "Voronoi_volume_A3": 14.5}, "nearest_atom_to_that_site_now_A": 2.37, "Zr_to_that_A": 3.22, "over_the_lowest_form_eV": {"r²SCAN": 4.82}}], "main_hops": [{"hop": 1, "between_forms": ["one that isn't listed", "one that isn't listed"], "atoms_that_move_A": [["Si", 1.48], ["Si", 1.46], ["Zr", 0.91]], "Zr_at_the_top": {"height_A": 1.47, "neighbours_A": {"Si": [2.64, 2.68, 2.69, 2.71, 2.71, 3.01, 3.32], "W": [2.66, 2.69, 2.74, 2.79, 2.87]}, "next_atom_beyond_those_A": 3.84, "Voronoi_volume_A3": 15.2, "Bader_charge_e": 1.29}, "top_over_the_lowest_form_eV": {"r²SCAN": 3.88}}, {"hop": 2, "between_forms": ["B", "C"], "atoms_that_move_A": [["Si", 2.14], ["Zr", 1.7], ["Si", 1.54]], "Zr_at_the_top": {"height_A": 0.02, "neighbours_A": {"Si": [2.49, 2.61, 2.79, 2.84, 3.09, 3.19, 3.21], "W": [2.56, 2.78, 2.82, 2.89]}, "next_atom_beyond_those_A": 3.69, "Voronoi_volume_A3": 16.9, "Bader_charge_e": 1.29}, "top_over_its_two_ends_eV": {"r²SCAN": [1.07, 0.91]}, "top_over_the_lowest_form_eV": {"r²SCAN": 3.9}}, {"hop": 3, "between_forms": ["one that isn't listed", "one that isn't listed"], "atoms_that_move_A": [["Si", 2.2]], "Si_at_the_top": {"height_A": 2.13, "neighbours_A": {"W": [2.42, 2.42, 2.45, 2.45], "Si": [2.45, 2.72]}, "next_atom_beyond_those_A": 3.17, "Voronoi_volume_A3": 16.0, "Bader_charge_e": -0.11}, "top_over_the_lowest_form_eV": {"r²SCAN": 5.88}}, {"hop": 4, "between_forms": ["E", "D"], "atoms_that_move_A": [["Zr", 3.1]], "Zr_at_the_top": {"height_A": 0.62, "neighbours_A": {"W": [2.41, 2.62, 2.83], "Si": [2.45, 2.7, 2.96]}, "next_atom_beyond_those_A": 3.04, "Voronoi_volume_A3": 18.1, "Bader_charge_e": 1.2}, "top_over_its_two_ends_eV": {"r²SCAN": [1.07, 2.0]}, "top_over_the_lowest_form_eV": {"r²SCAN": 5.89}}], "lowest_route_along_[1-10]": {"hops_in_a_repeat": 18, "repeat_A": {"[1-10]": 4.54, "[22-1]": 0.0}, "highest_hop": 2, "migration_barrier_eV": {"r²SCAN": 3.9, "PBEsol": 3.68, "RPBE": 3.5}}, "lowest_route_along_[22-1]": {"hops_in_a_repeat": 14, "repeat_A": {"[1-10]": 2.27, "[22-1]": 5.99}, "highest_hop": 4, "migration_barrier_eV": {"r²SCAN": 5.89, "PBEsol": 5.68, "RPBE": 5.38}}}], "result": {"in the perfect crystal": {"migration_barrier_eV": {"r²SCAN": 1.76, "PBEsol": 1.73, "RPBE": 1.65}}, "along [1-10]": {"migration_barrier_eV": {"r²SCAN": 3.9, "PBEsol": 3.68, "RPBE": 3.5}}, "along [22-1]": {"migration_barrier_eV": {"r²SCAN": 5.89, "PBEsol": 5.68, "RPBE": 5.38}}, "segregation_energy_eV_negative_if_bound": {"r²SCAN": -4.15, "PBEsol": -3.99, "RPBE": -3.63}, "easiest_top_over_the_lowest_state_in_the_perfect_crystal_eV": {"r²SCAN": -0.25, "PBEsol": -0.31, "RPBE": -0.13}, "easiest_direction_less_the_perfect_crystal_eV": {"r²SCAN": 2.14, "PBEsol": 1.96, "RPBE": 1.85}, "agreement": "The methods agree on the sign. In r²SCAN, PBEsol and RPBE the migration barrier is higher along the boundary. They span 0.29 eV, or 14% of the largest.", "with_the_segregation_energy_counted": {"about": "That difference plus the segregation energy is the change in the activation energy of the flux that this defect carries, while it's dilute and in equilibrium with the perfect crystal. A strongly bound one soon fills its sites, and then gains less. Another defect may carry more.", "easiest_direction_less_the_perfect_crystal_eV": {"r²SCAN": -2.01, "PBEsol": -2.03, "RPBE": -1.78}, "agreement": "The methods agree on the sign. In r²SCAN, PBEsol and RPBE that flux has a lower activation energy along the boundary. They span 0.25 eV, or 12% of the largest."}, "log10_rates": {"about": "The common logarithm of (kT/h) exp(−E/kT), per second, with that migration barrier as E. The prefactor is assumed, and entropies and correlation are left out, so it may be off by a few powers of ten. It's for a defect that is already there.", "at_100_C": {"easiest direction": {"r²SCAN": -39.8, "PBEsol": -36.8, "RPBE": -34.4, "spread": 5.4}, "perfect crystal": {"r²SCAN": -10.9, "PBEsol": -10.5, "RPBE": -9.4, "spread": 1.5}}, "at_400_C": {"easiest direction": {"r²SCAN": -16.1, "PBEsol": -14.4, "RPBE": -13.1, "spread": 3.0}, "perfect crystal": {"r²SCAN": -0.0, "PBEsol": 0.2, "RPBE": 0.8, "spread": 0.8}}}}, "structures": {"of": "Zr in place of Si, with one Si vacancy, at the boundary, relaxed in r²SCAN", "cell_A": [[6.8128, -5.9878, 0.0], [6.8128, 5.9878, 0.0], [0.0, 0.0, 24.0096]], "boundary_at_z_A": 12.0, "symbols": "W W W W W W Si Si Si Si Si Si Si Si Si Si Si Si Si Si Si Si Si Si W W W W W W W W W W W W W W W W W W W W W W W W W W W W W W W W W W W W W W W W W W Si Si Si Si Si Si Si Si Si Si Si Si Si Si Si Si Si Si Si Si Si Si Si Si Si Si Si Si Si Si Si Si Si Si Si Si Si Si Si Si Si Si Si Si Si Si Si Si Si Si Si Si Si Si Si Si Si Si Si Si Si Si Si Si Si Si Si Si Si Si Si Si Si Si Si Si Zr", "lowest_form_A": [[0.14, 4.98, 0.59], [4.12, 0.9, 22.95], [4.68, 4.98, 0.59], [8.66, 0.9, 22.95], [9.22, 4.98, 0.59], [13.2, 0.9, 22.95], [0.85, 2.56, 0.21], [2.73, 1.5, 1.09], [2.54, 4.21, 1.71], [1.9, 0.11, 22.13], [-0.33, 3.46, 22.42], [2.28, 4.47, 23.36], [5.39, 2.56, 0.21], [7.27, 1.5, 1.09], [7.08, 4.21, 1.71], [6.44, 0.11, 22.13], [4.22, 3.46, 22.42], [6.82, 4.47, 23.36], [9.93, 2.56, 0.21], [11.82, 1.5, 1.09], [11.62, 4.21, 1.71], [10.98, 0.11, 22.13], [8.76, 3.46, 22.42], [11.36, 4.47, 23.36], [0.36, 0.75, 2.11], [2.56, 2.48, 3.58], [0.28, 4.19, 5.06], [-2.02, 5.92, 6.53], [2.49, 1.66, 8.05], [0.19, 3.36, 9.49], [-2.08, 5.17, 10.93], [2.22, 0.91, 12.57], [2.08, 5.29, 14.16], [-0.22, 3.47, 15.58], [2.01, 1.78, 17.05], [4.26, 0.06, 18.53], [-0.3, 4.34, 20.03], [1.98, 2.64, 21.5], [4.9, 0.75, 2.11], [7.1, 2.47, 3.57], [4.82, 4.2, 5.06], [2.52, 5.92, 6.55], [7.05, 1.64, 8.02], [4.74, 3.37, 9.5], [2.46, 5.15, 11.04], [6.77, 0.95, 12.54], [6.54, 5.2, 14.12], [4.31, 3.48, 15.58], [6.55, 1.77, 17.06], [8.8, 0.06, 18.54], [4.24, 4.34, 20.03], [6.53, 2.64, 21.5], [9.44, 0.75, 2.12], [11.64, 2.47, 3.57], [9.36, 4.2, 5.06], [7.06, 5.92, 6.53], [11.59, 1.64, 8.04], [9.29, 3.35, 9.46], [7.08, 5.12, 10.97], [11.3, 0.99, 12.58], [11.1, 5.2, 14.09], [8.84, 3.5, 15.58], [11.1, 1.78, 17.07], [13.34, 0.06, 18.54], [8.78, 4.35, 20.03], [11.07, 2.64, 21.5], [0.27, 3.31, 2.6], [0.31, 5.9, 3.08], [2.56, 5.06, 4.11], [0.28, 1.62, 4.55], [2.53, 0.78, 5.58], [2.53, 3.35, 6.06], [0.24, 2.5, 7.06], [0.24, 5.08, 7.54], [2.49, 4.23, 8.58], [0.23, 0.78, 8.98], [0.2, 5.88, 10.1], [0.08, 1.55, 11.34], [2.4, 2.65, 10.62], [-0.13, 1.63, 13.76], [2.06, 2.73, 14.48], [2.06, 0.06, 15.07], [-0.24, 0.9, 16.12], [2.03, 4.35, 16.54], [-0.26, 5.21, 17.55], [-0.26, 2.64, 18.03], [1.98, 3.48, 19.06], [1.98, 0.91, 19.53], [-0.3, 1.76, 20.52], [1.94, 5.21, 20.98], [4.81, 3.31, 2.6], [4.85, 5.9, 3.08], [7.1, 5.06, 4.11], [4.82, 1.62, 4.56], [7.08, 0.77, 5.57], [7.07, 3.35, 6.05], [4.78, 2.52, 7.08], [4.78, 5.08, 7.55], [7.03, 4.24, 8.53], [4.76, 0.81, 8.98], [4.74, 5.87, 10.12], [7.06, 2.54, 10.4], [4.5, 1.6, 11.34], [6.0, 3.36, 12.32], [4.09, 4.44, 13.01], [4.34, 1.73, 13.71], [6.61, 2.62, 14.62], [6.57, -0.01, 14.98], [4.3, 0.9, 16.09], [6.56, 4.34, 16.56], [4.27, 5.21, 17.57], [4.27, 2.64, 18.04], [6.52, 3.48, 19.06], [6.52, 0.9, 19.54], [4.24, 1.75, 20.52], [6.48, 5.21, 20.98], [9.35, 3.31, 2.6], [9.39, 5.9, 3.08], [11.64, 5.06, 4.11], [9.36, 1.62, 4.56], [11.62, 0.77, 5.57], [11.61, 3.35, 6.04], [9.33, 2.51, 7.06], [9.32, 5.09, 7.53], [11.57, 4.25, 8.52], [9.31, 0.78, 9.0], [9.29, 5.9, 10.06], [11.58, 2.55, 10.41], [9.1, 1.62, 11.36], [10.62, 3.4, 12.34], [8.69, 4.46, 13.03], [8.89, 1.77, 13.73], [11.19, 2.67, 14.62], [11.12, 0.06, 15.09], [8.83, 0.92, 16.11], [11.12, 4.34, 16.55], [8.82, 5.21, 17.56], [8.81, 2.64, 18.04], [11.07, 3.48, 19.06], [11.06, 0.91, 19.54], [8.79, 1.76, 20.52], [11.02, 5.21, 20.98], [0.08, 4.01, 12.52]], "top_of_the_easiest_route_A": [[0.14, 4.98, 0.59], [4.12, 0.9, 22.95], [4.68, 4.98, 0.59], [8.66, 0.9, 22.95], [9.22, 4.98, 0.59], [13.2, 0.9, 22.95], [0.85, 2.56, 0.21], [2.73, 1.5, 1.09], [2.54, 4.21, 1.71], [1.9, 0.11, 22.13], [-0.33, 3.46, 22.42], [2.28, 4.47, 23.36], [5.39, 2.56, 0.21], [7.27, 1.5, 1.09], [7.08, 4.21, 1.71], [6.44, 0.11, 22.13], [4.22, 3.46, 22.42], [6.82, 4.47, 23.36], [9.93, 2.56, 0.21], [11.82, 1.5, 1.09], [11.62, 4.21, 1.71], [10.98, 0.11, 22.13], [8.76, 3.46, 22.42], [11.36, 4.47, 23.36], [0.4, 0.75, 2.1], [2.6, 2.46, 3.56], [0.35, 4.18, 5.04], [-1.92, 5.91, 6.53], [2.63, 1.62, 7.99], [0.26, 3.32, 9.41], [-1.81, 5.11, 10.99], [2.06, 0.84, 12.66], [1.9, 5.27, 14.18], [-0.34, 3.5, 15.59], [1.92, 1.79, 17.07], [4.2, 0.07, 18.54], [-0.35, 4.35, 20.04], [1.96, 2.64, 21.5], [4.94, 0.75, 2.11], [7.14, 2.47, 3.56], [4.89, 4.19, 5.04], [2.61, 5.9, 6.51], [7.16, 1.62, 8.0], [4.9, 3.39, 9.48], [2.78, 5.23, 10.93], [6.65, 0.97, 12.57], [6.41, 5.22, 14.09], [4.21, 3.5, 15.58], [6.46, 1.8, 17.08], [8.74, 0.07, 18.55], [4.19, 4.35, 20.04], [6.5, 2.64, 21.51], [9.48, 0.75, 2.1], [11.69, 2.47, 3.56], [9.43, 4.19, 5.05], [7.15, 5.9, 6.52], [11.7, 1.62, 8.01], [9.39, 3.35, 9.48], [7.25, 5.02, 10.94], [11.16, 0.99, 12.64], [10.94, 5.22, 14.16], [8.74, 3.5, 15.59], [11.01, 1.79, 17.08], [13.28, 0.07, 18.54], [8.74, 4.35, 20.04], [11.05, 2.64, 21.51], [0.3, 3.31, 2.59], [0.35, 5.89, 3.07], [2.62, 5.05, 4.1], [0.34, 1.61, 4.54], [2.62, 0.78, 5.59], [2.62, 3.34, 6.06], [0.35, 2.48, 7.02], [0.36, 5.06, 7.54], [2.58, 4.14, 8.62], [0.43, 0.78, 8.97], [0.4, 5.83, 10.09], [-0.1, 1.36, 11.33], [-0.56, 4.55, 13.23], [-0.28, 1.76, 13.67], [2.0, 2.65, 14.61], [1.89, 0.08, 15.1], [-0.35, 0.93, 16.1], [1.93, 4.36, 16.57], [-0.34, 5.22, 17.58], [-0.34, 2.65, 18.06], [1.92, 3.49, 19.07], [1.93, 0.91, 19.55], [-0.33, 1.76, 20.52], [1.91, 5.22, 20.99], [4.84, 3.31, 2.59], [4.89, 5.89, 3.07], [7.16, 5.05, 4.1], [4.88, 1.62, 4.55], [7.16, 0.76, 5.55], [7.16, 3.33, 6.04], [4.88, 2.49, 7.05], [4.86, 5.06, 7.53], [7.14, 4.22, 8.5], [4.91, 0.8, 9.01], [4.96, 5.89, 10.05], [7.12, 2.48, 10.37], [3.88, 1.79, 11.1], [5.83, 3.33, 12.12], [4.02, 4.46, 13.1], [4.28, 1.73, 13.6], [6.49, 2.67, 14.59], [6.47, 0.12, 15.12], [4.19, 0.93, 16.1], [6.47, 4.36, 16.55], [4.2, 5.22, 17.57], [4.2, 2.65, 18.05], [6.46, 3.49, 19.07], [6.47, 0.92, 19.55], [4.21, 1.76, 20.52], [6.45, 5.22, 20.98], [9.38, 3.31, 2.6], [9.44, 5.89, 3.08], [11.7, 5.06, 4.1], [9.42, 1.61, 4.55], [11.7, 0.76, 5.56], [11.7, 3.34, 6.04], [9.44, 2.49, 7.05], [9.43, 5.07, 7.53], [11.7, 4.23, 8.51], [9.44, 0.75, 8.94], [9.43, 5.88, 10.11], [11.66, 2.56, 10.4], [9.09, 1.59, 11.32], [10.54, 3.43, 12.25], [8.6, 4.39, 13.12], [8.79, 1.76, 13.7], [11.05, 2.65, 14.62], [11.02, 0.08, 15.09], [8.74, 0.93, 16.12], [11.01, 4.36, 16.58], [8.74, 5.22, 17.58], [8.74, 2.64, 18.06], [11.01, 3.49, 19.07], [11.01, 0.91, 19.55], [8.75, 1.76, 20.53], [10.99, 5.22, 20.98], [1.31, 3.44, 12.02]]}, "run_times": ["search for forms and paths on the learned potential PET-MAD (143 atoms): 2,234 s on 16 vCPUs (AMD EPYC).", "r²SCAN relaxations of forms, paths and saddles in the DFT code, 15 runs (143 atoms): 9 to 211 s each on one H100.", "force constants on the learned potential PET-MAD, from which DFT's optimiser starts, 10 runs (143 atoms): 35 to 252 s each on 8 vCPUs (AMD EPYC, Intel Xeon).", "search for forms and paths on the learned potential PET-MAD, 15 runs (80 to 143 atoms): 2 to 946 s each on 8 vCPUs (AMD EPYC, Intel Xeon).", "r²SCAN single point, with a search for lower electronic states, in the DFT code, 11 runs (143 to 432 atoms): 22 to 51 s each on one H100.", "PBEsol stresses of the perfect crystal, for its lattice, in the DFT code (3 atoms): 22 s on 16 vCPUs (AMD EPYC).", "PBEsol single point, with a search for lower electronic states, in the DFT code, 7 runs (143 to 432 atoms): 17 to 29 s each on one H100.", "RPBE stresses of the perfect crystal, for its lattice, in the DFT code (3 atoms): 25 s on 16 vCPUs (AMD EPYC).", "RPBE single point, with a search for lower electronic states, in the DFT code, 8 runs (143 to 432 atoms): 17 to 31 s each on one H100.", "r²SCAN single point, with a search for lower electronic states, in the DFT code (144 atoms): 21 s on one H200.", "PBEsol single point, with a search for lower electronic states, in the DFT code (144 atoms): 18 s on one H200.", "r²SCAN relaxations of forms, paths and saddles in the DFT code, 4 runs (80 atoms): 118 to 373 s each on 8 vCPUs (AMD EPYC 9755).", "r²SCAN single point, with a search for lower electronic states, in the DFT code, 5 runs (80 to 81 atoms): 194 to 396 s each on 8 vCPUs (AMD EPYC, AMD EPYC 9755).", "PBEsol single point, with a search for lower electronic states, in the DFT code, 4 runs (80 to 81 atoms): 87 to 201 s each on 8 vCPUs (AMD EPYC, AMD EPYC 9755).", "RPBE single point, with a search for lower electronic states, in the DFT code, 4 runs (80 to 81 atoms): 119 to 182 s each on 8 vCPUs (AMD EPYC, AMD EPYC 9755).", "r²SCAN relaxation (80 atoms): 73 s on 8 vCPUs (AMD EPYC 9755).", "r²SCAN relaxation (431 atoms): 14 s on one H100."]}